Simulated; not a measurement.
{"formula": "BiSiTe3", "space_group": "P-31m", "property": "one free layer's structure and bands, and the energy to peel it off the crystal", "method": {"name": "r²SCAN+rVV10, with HSE06 for the gap that is marked so", "program": "dft", "known_error": "In our tests its exfoliation energies lay within the wide scatter of measurements for three crystals and 35% under the one measurement for a fourth, the gaps of 11 monolayers were on average a fifth narrower than tunnelling spectra give on a substrate (which itself narrows them), and the ionisation energies of three dichalcogenides were within 0.15 eV of the usual values on a substrate, so that with the narrow gaps their affinities came out 0.4 to 0.6 eV too large, while wide-gap BN's ionisation energy was 1.5 eV too small. Those tests were all without HSE06."}, "notes": ["The layer's other figures leave out spin–orbit coupling.", "The shortest contact between the crystal's layers is Te–Te.", "The layer was relaxed with about 14 Å of vacuum between its images, keeping its symmetry, and wasn't tested for distortions or unstable vibrations. Its cell is converged to about 0.3% by its stress, with any steps made between relaxations in fixed cells.", "The space group and the ground state are the bulk crystal's, as are the sizes of the errors in the later notes, though their warnings about the method hold for the layer too.", "The remaining notes are on the crystal's structure and ground state.", "The ground state's two gaps alone don't show whether spin–orbit coupling has inverted the bands.", "Without spin–orbit coupling, the gap in r²SCAN+rVV10 of a compound of Pb, Bi or Po can be far wider than the real one, as it is in PbTe and Bi₂Te₃.", "With spin–orbit coupling a gap in r²SCAN+rVV10 is usually too narrow, unless the bands are inverted, so it needn't be nearer the real one than the gap without."], "caution": "Some of these results are doubtful; see the notes after them.", "structure": {"free_layer": {"layer_group_in_its_standard_setting": "p-31m", "cell": {"a": 7.279, "b": 7.279, "gamma": 120.0}, "columns": ["element", "x", "y", "height_Å"], "atoms": [["Bi", 0.3333, 0.6667, 0.0], ["Bi", 0.6667, 0.3333, 0.0], ["Si", 0.0, 0.0, -1.156], ["Si", 0.0, 0.0, 1.156], ["Te", 0.0, 0.326, -1.994], ["Te", 0.326, 0.0, -1.994], ["Te", 0.674, 0.674, -1.994], ["Te", 0.0, 0.674, 1.994], ["Te", 0.326, 0.326, 1.994], ["Te", 0.674, 0.0, 1.994]], "relaxed_in": "r²SCAN+rVV10"}, "bulk_crystal": {"cell": {"a": 7.294, "c": 7.307}, "sites": [["Bi", "2c", "1/3", "2/3", 0], ["Si", "2e", 0, 0, 0.1583], ["Te", "6k", 0.3265, 0, 0.2724]], "relaxed_in": "r²SCAN+rVV10", "starting_structure": "a calculated one, made by putting other elements into a structure from the Materials Project or the Crystallography Open Database and relaxing it with the learned potential PET-OMat"}}, "values": {"exfoliation_energy_meV_per_Å2": 15.7, "exfoliation_energy_meV_per_atom": 72, "exfoliation_energy_from_a_better_stacking_meV_per_Å2": 16.0, "layer_band_gap_eV": 1.73, "layer_gap_is_direct": false, "layer_least_direct_gap_eV": 2.01, "layer_valence_top_at": "a point 0.5 of the way from Γ to M", "layer_conduction_bottom_at": "Γ", "layer_band_gap_hse06_eV": 1.98, "layer_band_gap_with_spin_orbit_eV": 0.97, "layer_ionisation_energy_eV": 5.52, "layer_electron_affinity_eV": 3.79, "layer_magnetic_order": "none", "layer_thickness_between_outermost_nuclei_Å": 3.99, "layer_strain_when_freed_percent": -0.2, "layer_spacing_in_the_crystal_Å": 7.31, "shortest_contact_between_layers_Å": 4.09}, "ground_state": {"method": "r²SCAN+rVV10", "program": "dft", "energy_above_hull_meV_per_atom": 0, "magnetic_order": "none"}, "notes_on_the_results": {"notes": ["By an estimate from runs of rigid layers, the crystal would gain 0.3 meV/Å² by sliding its layers to another stacking.", "Where the edges lie is less sure than the gap, since other valleys may come close.", "In HSE06, by the DFT code, at the same positions and without spin–orbit coupling, the layer's gap is 1.98 eV, indirect by 0.33 eV. The crystal's gap in HSE06 is 1.18 eV.", "In the DFT code's r²SCAN+rVV10, the layer's gap is 0.97 eV with spin–orbit coupling and 1.73 eV without."]}, "run_times": {"this_property": ["r²SCAN+rVV10 single point, 6 runs (10 atoms): from 8 s (5×5×5 k-mesh) to 15 s (16 k-points, cell with vacuum) on 4 vCPUs (AMD EPYC), summing to 71 s.", "r²SCAN+rVV10 single point, 3 runs (10 atoms, 5×5×5 k-mesh): 5 to 13 s each on 16 vCPUs, summing to 29 s.", "r²SCAN+rVV10 relaxation in a fixed cell, 3 runs (10 atoms, 25 k-points, cell with vacuum): from 30 s (5 steps) to 37 s (4 steps) on 16 vCPUs (AMD EPYC), summing to 98 s.", "r²SCAN+rVV10 single point with band energies, 12 runs (10 atoms, cell with vacuum): from 8 s (16 k-points, bands at 31 k-points) to 26 s (12 k-points, bands at 50 k-points) on 16 vCPUs (AMD EPYC), summing to 2.8 min.", "HSE06 single point with band energies (10 atoms, 12 k-points, bands at 4 k-points, cell with vacuum): 69 s on 32 vCPUs (AMD EPYC).", "HSE06 single point with band energies (10 atoms, 4×4×4 k-mesh, bands at 2 k-points): 49 s on 16 vCPUs (AMD EPYC).", "r²SCAN+rVV10+SOC single point with band energies, 2 runs (10 atoms, 12 k-points, cell with vacuum): 1.7 min (bands at 10 k-points) and 3.9 min (with a search for the band edges) on 16 vCPUs (AMD EPYC).", "Together these used 3.7 vCPU-hours."]}}